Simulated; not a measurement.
{"formula": "Sr3Rh4Sn4", "space_group": "I-43m", "property": "electric field gradients and quadrupole couplings", "method": {"name": "r²SCAN", "program": "dft", "known_error": "In our tests on 74 crystals, 83 quadrupole couplings of various elements lay typically 10% from the measured ones, and within 25% four times in five, though small ones can be far off."}, "notes": ["The gradients are for atoms at rest. Vzz is the tensor's principal value of largest size. A coupling is the size of eQVzz/h, for the isotope's tabulated quadrupole moment Q (Stone, IAEA, INDC(NDS)-0833, 2021).", "Spin–orbit coupling is left out, which can move the gradients at and beside Sn. In our tests it moved some heavy elements' by next to nothing, and Bi's in Bi₂Se₃ by over half."], "caution": "Some of these results are doubtful; see the notes after them.", "values": {"sites": {"Sr": {"Vzz_1e21_V_per_m2": -13.0, "asymmetry": 0.0, "Vzz_axis": "along ⟨100⟩", "isotope": "87Sr", "quadrupole_coupling_size_MHz": 96.1, "highest_NQR_line_MHz": 16.0}, "Rh": {"Vzz_1e21_V_per_m2": -1.83, "asymmetry": 0.0}, "Sn": {"Vzz_1e21_V_per_m2": -17.1, "asymmetry": 0.0}}}, "structure": {"cell": {"a": 8.111}, "sites": [["Sr", "6b", 0, 0.5, 0.5], ["Rh", "8c", 0.1267, 0.1267, 0.1267], ["Sn", "8c", 0.3097, 0.3097, 0.3097]], "relaxed_in": "r²SCAN", "starting_structure": "a calculated one, made by putting other elements into a structure from the Materials Project or the Crystallography Open Database and relaxing it with the learned potential PET-OMat"}, "ground_state": {"method": "r²SCAN", "program": "dft", "energy_above_hull_meV_per_atom": 0, "magnetic_order": "none"}, "notes_on_the_results": {"notes": ["Among the atoms of Sr, Vzz lies along 3 different directions.", "At Rh and Sn, a coarser mesh of k-points may change the gradient by up to a quarter, or by 0.04 × 10²¹ V/m² where it is small."]}, "run_times": {"this_property": ["r²SCAN single point with electric field gradients, 2 runs (11 atoms): 16 s (7×7×7 k-mesh) and 22 s (9×9×9 k-mesh) on 4 vCPUs (AMD EPYC)."]}}